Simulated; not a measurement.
{"formula": "CoFeRh4S8", "space_group": "F-43m", "property": "effective masses", "method": {"name": "r²SCAN without spin–orbit coupling or phonons, as the bare bands' conductivity masses, averaged over each edge's carriers at 300 K", "program": "The DFT code and BoltzTraP2 26.3.1", "known_error": "We have no test on magnets, whose masses depend strongly on the functional."}, "notes": ["The distance to the next band is the least at one k-point, among the states within 0.1 eV of the edge.", "The masses are averaged over magnetic domains.", "A density-of-states mass is that of one band with both spins which would hold as many carriers.", "The moments are held in their order, which a real crystal may have lost at 300 K. Another order, even of nearly the same energy, can halve or double a heavy mass.", "The remaining notes are on the crystal's structure and ground state.", "r²SCAN's large moments can open a gap in a chalcogenide or pnictide of Fe, Co or Ni that is really a metal, as FeSe is, though a real gap may also be over twice as wide.", "r²SCAN can choose the wrong magnetic order, or give one to a crystal that really has none."], "caution": "Some of these results are doubtful; see the notes after them.", "structure": {"cell": {"a": 9.857}, "sites": [["Co", "4a", 0, 0, 0], ["Fe", "4c", 0.25, 0.25, 0.25], ["Rh", "16e", 0.625, 0.625, 0.625], ["S", "16e", 0.385, 0.385, 0.385], ["S", "16e", 0.8658, 0.8658, 0.8658]], "relaxed_in": "r²SCAN", "starting_structure": "a calculated one from the Alexandria database"}, "values": {"electron_mass_mₑ": 0.99, "electron_density_of_states_mass_mₑ": 2.3, "effective_density_of_conduction_states_at_300_K_per_cm3": 8.7e+19, "conduction_bottom_at": "X", "distance_to_the_next_conduction_band_of_its_spin_eV": 0.0, "distance_to_the_conduction_bottom_of_the_other_spin_eV": 0.06, "hole_mass_mₑ": 1.5, "hole_density_of_states_mass_mₑ": 3.2, "effective_density_of_valence_states_at_300_K_per_cm3": 1.5e+20, "valence_top_at": "L", "distance_to_the_next_valence_band_of_its_spin_eV": 0.38, "distance_to_the_valence_top_of_the_other_spin_eV": 0.28}, "ground_state": {"method": "r²SCAN", "program": "dft", "energy_above_hull_meV_per_atom": 0, "magnetic_order": "ferrimagnetic"}, "notes_on_the_results": {"notes": ["The gap of these bands, 0.21 eV, is well under HSE06's, 1.42, but HSE06 can overstate the gaps of such compounds, so either may be the nearer.", "The real crystal may be a metal, without these band edges.", "The remaining notes are on the crystal's structure and ground state.", "A distortion to a lower symmetry strains the crystal by up to 0.2% and shifts atoms by up to 0.01 Å, which is averaged out in the structure that is given."]}, "run_times": {"this_property": ["r²SCAN single point with band energies, 6 runs (14 atoms, 192 k-points, spin-polarised): from 17 s (bands at 30 k-points) to 74 s (bands at 320 k-points) on 16 vCPUs (AMD EPYC), summing to 5.1 min.", "r²SCAN single point with band energies (14 atoms, 192 k-points, bands at 1 k-point, spin-polarised): 41 s on 4 vCPUs (AMD EPYC).", "BoltzTraP2, band interpolation and Boltzmann transport (14 atoms, 13 bands, 525 irreducible k-points): 17 s on 4 vCPUs (AMD EPYC).", "Together these used 85 vCPU-minutes."]}}